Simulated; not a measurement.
{"formula": "BiSiSe3", "space_group": "R-3", "property": "Seebeck coefficient against doping and temperature", "of": {"carriers": "holes"}, "method": {"name": "Boltzmann equation at a constant relaxation time, on HSE06's bands with spin–orbit coupling, as our own script fitted them to its levels and r²SCAN's", "program": "The DFT code and BoltzTraP2 26.3.1", "known_error": "In our tests on 16 doped crystals with gaps under 1 eV in r²SCAN, it missed 66 measured coefficients by 20 μV/K in the median, and nine in ten by under 70."}, "notes": ["BoltzTraP2 interpolated the bands from 114 k-points that symmetry leaves distinct, and misses further points near the edges by about 1 meV.", "Each mass is that of one parabolic band with as many holes and the same conductivity or Seebeck coefficient. Those are of the holes alone, and count the undoped crystal's own among them.", "The values without an axis are for grains of all orientations side by side.", "While one sign of carrier conducts, the coefficient depends on how the relaxation time changes with energy, and not on its length. The second set of values has scattering in proportion to the density of states, which in doped crystals missed measurements by more, nearly always falling short, and sometimes had the wrong sign.", "Doping only moves the Fermi level in the static crystal's bands, which is crude at 10²¹ per cm³. Phonon drag and polarons are left out, and whether the crystal can be so doped or so heated isn't calculated.", "The remaining notes are on the crystal's structure and ground state.", "The ground state's two gaps alone don't show whether spin–orbit coupling has inverted the bands.", "Without spin–orbit coupling, the gap in r²SCAN+rVV10 of a compound of Pb, Bi or Po can be far wider than the real one, as it is in PbTe and Bi₂Te₃.", "With spin–orbit coupling a gap in r²SCAN+rVV10 is usually too narrow, unless the bands are inverted, so it needn't be nearer the real one than the gap without."], "caution": "Some of these results are doubtful; see the notes after them.", "values": {"net_doping_per_cm3": [1e+18, 1e+19, 1e+20, 1e+21], "seebeck_coefficient_microvolt_per_K": {"300 K": [397, 210, 78, 27], "600 K": [504, 310, 144, 54], "900 K": [387, 374, 196, 76]}, "seebeck_coefficient_with_scattering_by_density_of_states_microvolt_per_K": {"300 K": [332, 151, 39, 5], "600 K": [430, 240, 83, 10], "900 K": [178, 292, 123, 17]}, "seebeck_coefficient_by_axis_microvolt_per_K": {"a": {"300 K": [403, 217, 87, 30], "600 K": [517, 325, 157, 60], "900 K": [296, 389, 212, 86]}, "c": {"300 K": [392, 204, 69, 22], "600 K": [491, 297, 129, 42], "900 K": [511, 357, 177, 59]}}, "conductivity_over_relaxation_time_1e18_per_ohm_m_s": {"300 K": [0.061, 0.59, 5.1, 38], "600 K": [0.054, 0.53, 4.9, 38], "900 K": [0.065, 0.49, 4.6, 36]}, "conductivity_over_relaxation_time_by_axis_1e18_per_ohm_m_s": {"a": {"300 K": [0.041, 0.4, 3.8, 37], "600 K": [0.039, 0.39, 3.9, 36], "900 K": [0.056, 0.39, 3.8, 35]}, "c": {"300 K": [0.1, 0.98, 7.6, 42], "600 K": [0.084, 0.82, 7.0, 41], "900 K": [0.082, 0.7, 6.3, 38]}}, "undoped_seebeck_coefficient_microvolt_per_K": {"600 K": -198, "900 K": -87}, "undoped_seebeck_coefficient_with_scattering_by_density_of_states_microvolt_per_K": {"600 K": -441, "900 K": -258}, "undoped_seebeck_coefficient_by_axis_microvolt_per_K": {"a": {"600 K": -408, "900 K": -243}, "c": {"600 K": 444, "900 K": 397}}, "undoped_conductivity_over_relaxation_time_1e18_per_ohm_m_s": {"600 K": 0.0024, "900 K": 0.046}, "undoped_conductivity_over_relaxation_time_by_axis_1e18_per_ohm_m_s": {"a": {"600 K": 0.0027, "900 K": 0.052}, "c": {"600 K": 0.0018, "900 K": 0.033}}, "undoped_carriers_of_each_sign_per_cm3": {"600 K": 1.6e+16, "900 K": 3.7e+17}, "fermi_level_below_the_valence_band_top_eV": {"300 K": [-0.05, 0.02, 0.14, 0.48], "600 K": [-0.17, -0.04, 0.12, 0.47], "900 K": [-0.3, -0.13, 0.08, 0.45]}, "conductivity_mass_in_electron_masses": {"300 K": [0.46, 0.47, 0.55, 0.73], "600 K": [0.52, 0.53, 0.58, 0.75], "900 K": [0.57, 0.57, 0.61, 0.78]}, "seebeck_mass_in_electron_masses": {"300 K": [0.47, 0.49, 0.58, 0.91], "600 K": [0.55, 0.55, 0.62, 0.91], "900 K": [0.62, 0.62, 0.67, 0.88]}, "highest_power_factor_over_relaxation_time_1e10_W_per_m_K2_s": {"300 K": 3.2, "600 K": 11, "900 K": 22}, "doping_at_that_power_factor_per_cm3": {"300 K": 5e+19, "600 K": 7e+20, "900 K": 5e+20}, "seebeck_coefficient_at_that_power_factor_microvolt_per_K": {"300 K": 112, "600 K": 64, "900 K": 102}, "with_a_coefficient_of_at_least_100_microvolt_per_K": {"highest_power_factor_over_relaxation_time_1e10_W_per_m_K2_s": {"600 K": 11}, "doping_at_that_power_factor_per_cm3": {"600 K": 2e+20}, "seebeck_coefficient_at_that_power_factor_microvolt_per_K": {"600 K": 101}}, "gap_of_these_bands_eV": 0.72}, "structure": {"cell": {"a": 6.797, "c": 20.546}, "sites": [["Bi", "6c", 0, 0, 0.1671], ["Si", "6c", 0, 0, 0.4442], ["Se", "18f", 0.0018, 0.3207, 0.5908]], "relaxed_in": "r²SCAN+rVV10", "starting_structure": "a guess, made by putting other elements into another crystal's structure, and relaxing or resizing it with learned potentials"}, "ground_state": {"method": "r²SCAN+rVV10", "program": "dft", "energy_above_hull_meV_per_atom": 0, "magnetic_order": "none"}, "notes_on_the_results": {"notes": ["The bands are r²SCAN's, corrected by a fit to HSE06's own levels at 34 k-points. Near the edges the fit misses a point that is left out of it by about 1 meV, on average.", "The bands have a gap of 0.72 eV, against a gap of 0.53 eV in r²SCAN with spin–orbit coupling. HSE06 was made self-consistent on a thin k-mesh, which can widen a narrow gap by about 0.05 eV.", "Within 0.3 eV of their top, the valence bands have maxima at the zone-boundary point k = (0, 0, 1.5) (one valley). Here k is in the reciprocal axes of the conventional cell. Valleys with a barrier of under 15 meV between them count as one.", "The undoped crystal's own electrons and holes change the coefficient by 10 μV/K or more up to 10¹⁸ per cm³ at 900 K, and the second set's often at heavier doping and lower temperature too. Those values hang on the gap, and on giving electrons and holes the same relaxation time.", "The undoped values hang on the gap, and the coefficient above all on the assumption that electrons and holes have the same relaxation time. At 600 K they hold only for a perfect crystal, since a real one's defects can outnumber so few carriers. At 300 K the gap is too wide for the sums to give them.", "The highest power factor is sought among the dopings of 10¹⁷ to 10²¹ per cm³ that give the coefficient the carriers' own sign, and leave the Fermi level within 0.5 eV of the gap. At 600 K its coefficient is under 100 μV/K in size, so the carriers' own conduction of heat would leave a poor thermoelectric."]}, "run_times": {"this_property": ["r²SCAN single point, 2 runs (10 atoms): 10 s (50 k-points) and 22 s (196 k-points) on 4 vCPUs (Intel Xeon).", "r²SCAN single point with band energies, 2 runs (10 atoms, 50 k-points): 9 s (bands at 3 k-points) and 19 s (bands at 36 k-points) on 4 vCPUs.", "r²SCAN+SOC single point with band energies, 5 runs (10 atoms, 50 k-points): from 7 s (bands at 4 k-points) to 32 s (bands at 79 k-points) on 16 vCPUs (AMD EPYC), summing to 83 s.", "Gaussian-process model of a hybrid's correction to the bands, 3 runs: 1 s each on 4 vCPUs (AMD EPYC), summing to 3 s.", "HSE06+SOC single point with band energies, 2 runs (10 atoms, 16 k-points, light settings): 2.0 min (bands at 12 k-points) and 3.6 min (bands at 18 k-points) on 16 vCPUs (AMD EPYC).", "BoltzTraP2, band interpolation and Boltzmann transport (10 atoms, 4 bands, 114 irreducible k-points): 3 s on 4 vCPUs (AMD EPYC).", "BoltzTraP2, band interpolation and search for valleys (10 atoms, 4 bands, 114 irreducible k-points): 2 s on 4 vCPUs (AMD EPYC).", "Together these used 2.0 vCPU-hours."]}}